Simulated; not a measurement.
{"material": "amorphous Ni₅₃Ir₂₉N₁₃Si₅", "nominal_atomic_percent": {"Ir": 29.0, "N": 13.0, "Ni": 53.0, "Si": 5.0}, "how_its_cells_were_made": "The learned potential PET-MAD-S 1.6 cooled 6 melts of about 100 atoms (starting temperature 3100 to 3300 K) at 67 to 72 K/ps, with its pressure corrected to DFT's, to 45% of their starting temperature, and then to 300 K in a few ps. VASP, in r²SCAN at one k-point, without spin, then relaxed each glass's atoms and volume at 0 K. Springs keep nitrogen atoms from pairing while a cell is hot, so a real melt might lose that nitrogen as gas. So fast a quench leaves more disorder than a real glass has, and the composition may really crystallise or unmix. A quench can leave far fewer Si–N bonds than a sputtered film has.", "cell": "Number 1 of 6. One cell's values scatter about the glass's.", "atoms_in_the_cell": {"Ir": 29, "N": 13, "Ni": 53, "Si": 5}, "structure": {"method": "A learned potential's quench, relaxed in r²SCAN by VASP.", "cubic_cell_side_angstrom": 10.573, "positions_angstrom": {"Ir": [[0.04, 5.29, 0.09], [5.7, 2.24, 7.96], [1.37, 8.08, 7.44], [0.9, 3.75, 4.31], [9.05, 2.46, 4.55], [1.28, 5.86, 5.98], [3.23, 9.87, 6.74], [9.3, 0.35, 0.45], [2.55, 1.58, 7.87], [9.18, 6.99, 1.77], [2.23, 9.56, 4.2], [3.59, 3.45, 1.65], [8.72, 9.47, 2.67], [10.23, 9.84, 6.93], [2.19, 1.4, 2.87], [8.24, 9.32, 5.26], [5.38, 8.44, 7.77], [4.99, 5.36, 0.9], [10.37, 10.55, 4.38], [1.11, 3.53, 1.63], [2.65, 9.62, 0.41], [1.88, 7.65, 1.93], [4.01, 6.23, 9.09], [4.46, 0.06, 9.03], [7.87, 4.93, 4.82], [9.32, 4.25, 2.58], [1.67, 5.56, 8.53], [0.16, 1.75, 6.29], [5.15, 1.74, 2.69]], "N": [[6.97, 7.33, 8.0], [5.5, 6.3, 2.59], [8.32, 9.92, 9.62], [4.39, 3.98, 5.59], [3.91, 2.97, 8.0], [6.34, 9.84, 4.99], [6.48, 4.16, 7.74], [7.84, 1.96, 0.4], [8.07, 1.65, 8.08], [0.34, 7.07, 0.92], [1.07, 1.47, 9.18], [6.02, 8.31, 0.49], [9.13, 5.55, 9.26]], "Ni": [[4.96, 8.63, 5.22], [1.1, 7.73, 9.95], [5.36, 9.98, 0.79], [9.53, 2.89, 0.42], [0.05, 8.07, 3.64], [4.24, 7.7, 0.6], [1.27, 3.26, 9.59], [1.15, 1.19, 0.42], [5.62, 2.61, 5.29], [9.86, 4.32, 6.13], [5.99, 4.58, 9.43], [6.65, 7.79, 2.15], [5.2, 4.39, 3.29], [7.82, 3.26, 6.83], [3.56, 4.56, 7.16], [4.24, 0.58, 4.69], [0.64, 9.94, 1.98], [3.51, 7.14, 6.63], [4.2, 7.66, 3.04], [6.88, 3.39, 1.16], [8.21, 7.27, 3.99], [8.25, 0.91, 6.47], [7.35, 0.93, 1.89], [5.8, 5.04, 6.29], [9.84, 7.5, 5.93], [9.96, 6.81, 8.26], [3.31, 3.04, 4.42], [7.02, 0.15, 8.62], [7.77, 5.56, 7.97], [7.99, 5.38, 0.07], [7.22, 7.11, 6.18], [2.44, 5.31, 2.91], [7.8, 8.81, 0.37], [5.9, 9.76, 3.19], [6.01, 1.57, 10.44], [6.37, 7.06, 9.78], [9.89, 1.48, 8.64], [8.18, 8.67, 7.74], [1.39, 3.66, 7.0], [9.85, 9.07, 9.34], [7.83, 2.93, 9.36], [1.32, 10.21, 8.9], [3.67, 1.29, 0.56], [2.23, 7.22, 4.36], [10.22, 1.66, 2.5], [7.18, 5.48, 2.36], [2.53, 5.38, 0.41], [7.08, 0.9, 4.37], [9.83, 4.08, 8.47], [5.9, 6.56, 4.36], [3.8, 3.51, 9.73], [3.74, 5.53, 4.91], [5.76, 0.11, 6.52]], "Si": [[2.19, 1.19, 5.38], [3.76, 10.12, 2.5], [3.25, 8.49, 8.95], [10.11, 5.86, 4.21], [7.1, 3.09, 3.38]]}}, "density": {"method": "The volume that VASP's r²SCAN gave after the learned potential's quench.", "known_error": "Against 31 measured amorphous metals it was 3% high on average, and its root-mean-square error in a change was 9%.", "g_per_cm3": 12.7}, "resistivity": {"method": "Calculated by the Kubo–Greenwood formula, in r²SCAN without spin, by our plane-wave PAW DFT code, at 500 eV on a shifted 3×3×3 mesh. The formula's delta function is broadened to a half-width of 0.1 eV at 1/e of its height. The conductivity is averaged over the axes. The structure is VASP's relaxed one, with no thermal motion, so the temperature enters only by the Fermi function. Spin–orbit coupling, localisation beyond the cell, and a real sample's impurities, voids and surfaces are left out.", "known_error": "It narrowly missed our bar on 93 measured amorphous metals with under 40% of Mn, Fe and Co. It was about 10% low on average, and the root-mean-square error of the logarithm was 26% (32% among films), against 53% for one constant. By a split made afterwards, the 71 that are based on transition metals give 21% against 28%, with 83% of clearly different pairs in the right order, where our bar is 85%. All ten that measure over 300 µΩ cm came out at 0.4 to 0.7 of that. Only one of the 93 held nitrogen, and none was a boride or phosphide of an early transition metal.", "at_300_k_microohm_cm": 124.0, "at_other_broadenings_microohm_cm": {"0.05 eV": 123.0, "0.2 eV": 128.0, "0.4 eV": 125.0}, "notes_on_the_results": {"cautions": ["Among the checked alloys that were calculated at 100 to 200 µΩ cm, one constant did as well as this method (22%), so a small difference from another such alloy may not be real."]}}, "density_of_states": {"method": "Our sums over the same levels, in r²SCAN without spin, by our plane-wave PAW DFT code, each broadened by exp(−x²/s²) with s = 0.15 eV, and counting both spins.", "known_error": "It wasn't checked against measurements. A measured Sommerfeld coefficient is larger than the bare one, by the electrons' coupling to vibrations and spins.", "at_the_fermi_level_per_ev_and_atom": 0.94}, "run_times": ["r²SCAN ground state and Kubo–Greenwood sums in our DFT code (100 atoms): 179 s on 16 vCPUs (AMD EPYC)."]}